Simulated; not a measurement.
{"formula": "Rb2VBr6", "space_group": "Immm", "property": "refractive index and optical absorption", "method": {"name": "r²SCAN+U+rVV10 by independent particles, moved to HSE06's gap, without excitons, local fields, phonons or spin–orbit coupling", "program": "dft", "known_error": "We have no test on magnets, and in our tests on 54 other crystals with direct gaps over 1.2 eV, it missed the refractive index measured below the gap by 3% on average."}, "notes": ["HSE06 can hold up moments and open a false gap in a compound that is really a metal, as many with one d electron or a mixed valence are.", "The onsets share the error of HSE06's gap. In our tests on 44 magnetic insulators of 3d metals, HSE06 missed the measured gap, mostly an edge of absorption, by 0.7 eV on average, and was usually too wide.", "Coordinates of k are in the reciprocal axes of the conventional cell.", "The remaining notes are on the crystal's structure and ground state.", "In our tests on five chlorides and bromides, the gap in r²SCAN with a U was up to 1.5 eV too narrow.", "r²SCAN+U+rVV10 can choose the wrong magnetic order, or give one to a crystal that really has none.", "A U can give moments to a compound with one d electron that really has none, as it does the metal SrVO₃, and VO₂, whose ions really pair.", "With a U, an order of the d orbitals can distort a crystal far more than it really does."], "caution": "Some of these results are doubtful; see the notes after them.", "values": {"refractive_index_at_long_wavelengths": 2.14, "electronic_permittivity": 4.58, "refractive_index_at_589_nm": 2.95, "refractive_index_at_589_nm_by_polarisation": {"along a": 3.06, "along b": 2.9, "along c": 2.93}, "birefringence_at_long_wavelengths": 0.117, "birefringence_at_589_nm": 0.156, "abbe_number": null, "onset_of_direct_absorption_at_1_per_μm_eV": 1.81, "onset_above_band_gap_eV": 0.33, "onset_of_direct_absorption_at_10_per_μm_eV": 2.05, "direct_absorption_at_589_nm_per_μm": 21, "efficiency_of_an_ideal_solar_cell_0.5_μm_thick_by_direct_absorption_percent": 22.9}, "structure": {"cell": {"a": 7.223, "b": 7.27, "c": 10.515}, "sites": [["Rb", "4i", 0, 0, 0.2507], ["V", "2b", 0, 0.5, 0.5], ["Br", "4j", 0.5, 0, 0.2381], ["Br", "8n", 0.2585, 0.2415, 0]], "relaxed_in": "r²SCAN+U+rVV10 (U = 1 eV on V)", "starting_structure": "a calculated one, made by putting other elements into a structure from the Materials Project or the Crystallography Open Database and relaxing it with the learned potential PET-OMat"}, "ground_state": {"method": "r²SCAN+U+rVV10", "program": "dft", "energy_above_hull_meV_per_atom": 3, "magnetic_order": "ferromagnetic", "kind_of_order_is_decided_in_this_method": false}, "notes_on_the_results": {"notes": ["Every transition is moved up by 0.87 eV, which makes the least direct gap 1.51 eV, as in HSE06. The band gap in HSE06 is 1.48 eV, and without phonons nothing is absorbed between the two.", "The transition across r²SCAN+U+rVV10's least direct gap, at the zone-boundary point k = (0, 0, 1), is forbidden or nearly so: its Kane energy 2|p|²/m is under 0.01 eV. The first transition at that point whose mean Kane energy is 1 eV or more lies 1.58 eV higher.", "Direct absorption that is under 1 per μm, but can still matter in a thick piece, begins at the least direct gap of 1.51 eV.", "Some polarisation reaches 1 per μm at 1.73 eV, and at 1.93 eV all of them do, a spread of 0.20 eV. By axis, it is first reached at 1.73 eV along a, 1.88 eV along b and 1.93 eV along c.", "Up to 9 eV, the mean ε₂, smoothed by 0.1 eV, has 6 peaks, of which the lowest in energy and the most prominent are 4.4 at 2.2 eV, 2.7 at 3.1 eV, 3.5 at 4.4 eV and 2.4 at 6.4 eV.", "Light of 589 nm lies above the direct gap, so the index there is the real part of a complex one, which we haven't tested and which can change fast with the wavelength. The mean index doesn't rise from 656 nm to 486, where it is 2.66 and 2.06, so it has no Abbe number.", "Sunlight (AM1.5G) offers 29.6 mA/cm² above the band gap of 1.48 eV, of which a film 500 nm thick on a mirror, with no reflection at its front, absorbs 21.1. With only the radiative loss of a perfect absorber with that gap, a film's efficiency would be 22.9%. That is as uncertain as the absorption near the edge.", "The shift exceeds the gap that it corrects, so the strength of the absorption near the edge is uncertain. Where that absorption is strong, the index is uncertain too, even at long wavelengths. In a magnet one shift for all transitions is crude, and those within an ion's own shell, which colour many such crystals, are missing.", "The remaining notes are on the crystal's structure and ground state.", "The crystal's structure is within 0.1 Å of space group I4/mmm.", "The crystal's relaxation began in space group Fm-3m with 9 atoms in the primitive cell, and didn't keep that symmetry.", "The magnetic order is undecided, since the lowest states are too close to rank with confidence. The spins lie 7.2 Å or more apart and hardly couple, so they would be paramagnetic at all but the lowest temperatures.", "The gap depends on the order: in r²SCAN+U+rVV10 and on the same k-points, another state, with opposed spins and no net moment, has a gap that is 0.20 eV wider."]}, "run_times": {"this_property": ["HSE06 single point with band energies (9 atoms, 3×3×3 k-mesh, bands at 6 k-points, spin-polarised): 32 s on 16 vCPUs (Intel Xeon).", "r²SCAN+U+rVV10 single point with independent-particle optics (9 atoms, 144 k-points, 36-point k-mesh for the optics, 91 bands, k·p interpolation between the k-points, spin-polarised): 30 s on 16 vCPUs (Intel Xeon).", "r²SCAN+U+rVV10 single point with independent-particle optics (9 atoms, 144 k-points, 1 k-point for the optics, 20 empty bands, spin-polarised): 15 s on 16 vCPUs (AMD EPYC).", "Together these used 21 vCPU-minutes."]}}